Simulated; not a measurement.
{"formula": "Be3Al2Si6O18", "space_group": "P6/mcc", "property": "the electronic and static permittivities, Born charges and optical vibrations at Γ", "method": {"name": "the dielectric response, starting from the crystal as relaxed in HSE06", "program": "our DFT code", "run_in": "HSE06", "as_run": ["Our DFT code calculated the response to a field and the vibrations at Γ by perturbation theory in HSE06, for the relaxed crystal. The force constants come from a coarser k-mesh than usual, and are corrected by the change that r²SCAN shows between the two."], "by_quantity": ["birefringence: HSE06, of the electrons alone, at long wavelengths; in size", "refractive index: HSE06, of the electrons alone, at long wavelengths"], "in_general": "Perturbation theory gives the electronic permittivity and, except in most magnets, the Born charges. Where it can't take the ground state's functional, another stands in. Harmonic vibrations give the ions' part. Against measurements, r²SCAN's electronic permittivity was typically 5% off (HSE06's 2%), at worst 31% high or 66% low, and the top frequency 3%. Across 120 crystals, r²SCAN's static permittivity was typically 4% off below 20, and 21% above. Our DFT code gives the electrons' response and force constants. A repeat uses VASP. Our own scripts take slopes where runs give only forces or Berry phases, impose symmetry and sum rules, find the modes, and apply Gonze and Lee's formulas."}, "notes": ["Our DFT code calculated the response to a field and the vibrations at Γ by perturbation theory in HSE06, for the relaxed crystal. The force constants come from a coarser k-mesh than usual, and are corrected by the change that r²SCAN shows between the two."], "values": {"electronic_permittivity": 2.39, "static_permittivity": 5.3, "refractive_index": 1.546, "birefringence": 0.003, "lowest_optical_vibration_at_Γ_in_cm⁻¹": 134, "highest_vibration_at_Γ_without_the_longitudinal_shift_in_cm⁻¹": 1263, "highest_vibration_at_Γ_with_the_longitudinal_shift_in_cm⁻¹": 1301}, "structure": {"cell": {"a": 9.214, "c": 9.2}, "sites": [["Be", "6f", 0.5, 0, 0.25], ["Al", "4c", "1/3", "2/3", 0.25], ["Si", "12l", 0.1154, 0.3878, 0], ["O", "12l", 0.0739, 0.7637, 0], ["O", "24m", 0.145, 0.4988, 0.1455]], "relaxed_in": "HSE06", "starting_structure": "a measured one from the Crystallography Open Database"}, "notes_on_the_results": {"notes": ["Electronic permittivity ε∞, with the ions held: 2.39 in the plane of a and b and 2.38 along c, with a mean of 2.39. Well below the gap and above the vibrations, the mean gives a refractive index of 1.546, and the birefringence is 0.003, with the lower index for a field along c.", "Born charges in e, as means over directions: Be +1.89 (principal values +1.30, +2.14 and +2.22), Al +3.04, Si +3.38 (principal values +3.05, +3.13 and +3.95), O1 −1.79 (principal values −3.24, −1.07 and −1.06), O2 −1.77 (principal values −2.40, −1.82 and −1.11).", "Static permittivity, with the ions free and the cell held: 5.18 in the plane of a and b and 5.40 along c, with a mean of 5.25. Of the 2.86 that the ions add to the mean, 0.73 comes from the vibration at 485 cm⁻¹ (kinetic energy 63% O, 18% Al and 17% Si), 0.28 from that at 425 cm⁻¹ (69% O, 18% Be and 11% Si) and 0.26 from that at 921 cm⁻¹ (56% O and 43% Si). The lowest vibration that adds 0.1 or more is at 257 cm⁻¹ (66% O and 16% Al), and adds 0.10. The polar vibrations' mean frequency, weighted by what each adds and taken over inverse squares, is 502 cm⁻¹. That leaves out those under 257 cm⁻¹, which together add only 0.07.", "Optical vibrations at Γ, without the longitudinal shift, run from 134 to 1263 cm⁻¹, and number 171. The lowest one's kinetic energy is 80% O and 11% Al, and the highest one's 80% O and 16% Si. With the field that a long polar wave brings, the highest frequency in any direction is 1301 cm⁻¹, and that vibration's kinetic energy is 71% O and 27% Si."]}, "run_times": {"this_calculation": ["Our DFT code, HSE06 DFPT Γ-point phonons with their ground state (58 atoms, 2×2×2 k-mesh): 34 min on 32 vCPUs (Intel Xeon).", "Our DFT code, r²SCAN DFPT Γ-point phonons with their ground state, 2 runs (58 atoms): 4.5 min (2×2×2 k-mesh) and 9.7 min (3×3×3 k-mesh) on 16 vCPUs (AMD EPYC).", "Our DFT code, HSE06 single point (58 atoms, 2×2×2 k-mesh): 1.8 min on 16 vCPUs (AMD EPYC).", "Our DFT code, HSE06 DFPT permittivity and Born charges with their ground state (58 atoms, 2×2×2 k-mesh): 13 min on 32 vCPUs (AMD EPYC).", "Together these used 29 vCPU-hours."]}}